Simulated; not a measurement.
{"formula": "ZnFe5O8", "space_group": "I-4m2", "property": "magnetocrystalline anisotropy and orbital moments", "method": {"name": "r²SCAN with spin–orbit coupling, by second variation with a local stand-in for r²SCAN's exchange–correlation kernel in the spins' response", "program": "dft", "known_error": "On insulators with first-row d³ or high-spin d⁵ ions in our tests, it missed the measured anisotropy by up to 0.35 meV per magnetic atom."}, "notes": ["The finest k-mesh has 1,960 points, with 92 empty bands and a smearing of 0.1 eV.", "The remaining notes are on the crystal's structure and ground state.", "In our tests on oxides, the gap in r²SCAN with a U missed measured ones by 0.5 eV on average, and was about as often too wide as too narrow.", "r²SCAN+U can choose the wrong magnetic order, or give one to a crystal that really has none.", "With a U, an order of the d orbitals can distort a crystal far more than it really does."], "caution": "Some of these results are doubtful; see the notes after them.", "values": {"anisotropy_constant_MJ_per_m3": null}, "structure": {"cell": {"a": 5.963, "c": 8.555}, "sites": [["Zn", "2a", 0, 0, 0], ["Fe", "2c", 0, 0.5, 0.25], ["Fe", "8i", 0.2493, 0, 0.3749], ["O", "8i", 0.2311, 0, 0.612], ["O", "8i", 0.268, 0, 0.1363]], "relaxed_in": "r²SCAN+U (U = 2.5 eV on Fe)", "starting_structure": "a calculated one from the Materials Project"}, "ground_state": {"method": "r²SCAN+U", "program": "dft", "energy_above_hull_meV_per_atom": 8, "magnetic_order": "ferrimagnetic"}, "notes_on_the_results": {"notes": ["None of the figures below is given as a value, since r²SCAN loses the gap that the crystal has in its ground state.", "Spin–orbit coupling is added to the collinear state by second variation. In r²SCAN the spin moments within atomic spheres are Zn 0.03, Fe1 −3.61, Fe2 3.82, O1 0.12, O2 0.32 μB. This calculation leaves out the U, so its moments and gap differ from the ground state's. The net spin moment gives μ₀M = 1.10 T. The magnetic atoms are taken to be those of Fe1 and Fe2.", "The easy axis comes out as c. Spins at right angles to it, along a, cost 0.120 meV per magnetic atom more, so K = 0.63 MJ/m³, to within about 0.02 from the k-points and their smearing.", "Orbital moments within atomic spheres, in second variation, with the spins along c and then along a, and positive where parallel to the atom's spin: Fe1 0.047 and 0.026; Fe2 0.019 and 0.019 μB.", "In the calculated order, spins are parallel out to 3.00 Å, and opposed in all of the Fe1–Fe2 pairs at 3.50 Å and in all at 3.54 Å. An element's sites are numbered as they come in the structure. The real crystal's pattern can be another.", "The remaining notes are on the crystal's structure and ground state.", "The crystal's structure is within 0.1 Å of space group F-43m.", "The crystal's relaxation began in space group F-43m with 14 atoms in the primitive cell, and didn't keep that symmetry."]}, "run_times": {"this_property": ["r²SCAN single point with force-theorem magnetic anisotropy (14 atoms, 5×5×5 k-mesh, spin-polarised): 86 s on 4 vCPUs (AMD EPYC).", "r²SCAN single point with force-theorem magnetic anisotropy, 2 runs (14 atoms, 245 k-points, spin-polarised): 50 s and 2.0 min (1,960-point k-mesh for the non-self-consistent bands) on 16 vCPUs (AMD EPYC).", "pymatgen, Ewald sums of magnetic dipoles: 1 s on 4 vCPUs (AMD EPYC).", "Together these used 52 vCPU-minutes."]}}